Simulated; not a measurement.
{"material": "amorphous Al₆₂Y₃₁La₇ oxide", "nominal_atomic_percent": {"Al": 24.8, "La": 2.8, "O": 60.0, "Y": 12.4}, "how_its_cells_were_made": "The learned potential PET-MAD-S 1.6 cooled 6 melts of about 100 atoms (starting temperature 3500 to 4400 K) at 77 to 98 K/ps, with its pressure corrected to DFT's, to 45% of their starting temperature, and then to 300 K in a few ps. VASP, in r²SCAN+rVV10 without spin, then relaxed each glass's atoms and volume at 0 K. Springs kept the hot anions from pairing. So fast a quench leaves more disorder than a real glass has, and the composition may really crystallise or unmix.", "cell": "Number 1 of 6. One cell's values scatter about the glass's.", "atoms_in_the_cell": {"Al": 25, "La": 3, "O": 60, "Y": 12}, "structure": {"method": "A learned potential's quench, last relaxed in r²SCAN+rVV10 by our DFT code.", "cubic_cell_side_angstrom": 10.816, "positions_angstrom": {"Al": [[4.62, 7.56, 5.92], [8.76, 4.16, 0.42], [7.47, 9.09, 7.57], [6.79, 0.2, 5.21], [6.45, 5.6, 9.34], [7.09, 8.39, 0.25], [2.43, 6.34, 10.47], [0.16, 1.01, 10.48], [1.56, 2.55, 1.02], [3.93, 10.55, 6.94], [8.53, 3.95, 8.39], [2.87, 4.85, 4.89], [1.92, 9.79, 2.57], [10.61, 7.81, 0.83], [7.88, 0.11, 10.29], [2.37, 2.51, 6.36], [0.55, 5.33, 1.88], [1.11, 0.17, 5.64], [1.42, 9.22, 10.23], [6.64, 2.75, 10.36], [1.14, 7.11, 3.82], [5.7, 5.33, 4.03], [10.44, 1.13, 3.29], [7.88, 10.07, 2.68], [3.92, 3.98, 9.05]], "La": [[4.09, 1.1, 3.59], [4.52, 7.97, 2.18], [5.63, 2.86, 6.74]], "O": [[2.57, 7.95, 9.58], [3.64, 8.82, 6.65], [5.71, 7.08, 4.61], [6.36, 1.01, 10.43], [0.39, 7.14, 5.36], [3.33, 6.34, 5.9], [7.27, 2.77, 8.57], [5.13, 5.04, 8.36], [7.88, 9.89, 0.92], [3.18, 1.99, 1.4], [5.31, 0.43, 6.08], [7.4, 9.53, 9.23], [10.22, 0.15, 4.94], [6.37, 10.45, 3.62], [6.89, 4.96, 2.84], [5.5, 2.59, 2.71], [9.43, 0.73, 9.78], [1.41, 0.29, 3.68], [10.74, 7.03, 2.53], [0.35, 6.13, 8.05], [7.35, 1.89, 5.23], [1.03, 9.09, 1.21], [7.1, 4.6, 10.59], [3.35, 2.83, 7.84], [3.51, 3.1, 5.07], [0.94, 2.59, 10.17], [0.83, 9.49, 6.54], [4.82, 3.15, 10.33], [8.74, 7.92, 7.23], [2.82, 0.68, 5.96], [6.03, 8.06, 7.08], [10.71, 8.51, 9.88], [9.6, 3.68, 7.05], [0.28, 1.41, 1.54], [8.89, 7.35, 0.48], [6.67, 7.73, 1.85], [9.62, 4.41, 9.71], [8.76, 0.76, 2.86], [8.84, 6.03, 4.78], [0.74, 1.74, 6.6], [1.61, 4.22, 6.21], [4.05, 5.19, 3.51], [3.8, 6.24, 0.73], [7.79, 5.52, 8.15], [0.82, 6.34, 0.37], [2.55, 4.96, 9.43], [7.93, 10.28, 6.35], [3.52, 10.21, 2.0], [10.02, 2.72, 4.2], [1.81, 4.17, 1.53], [8.71, 8.77, 3.53], [4.21, 10.54, 8.65], [6.48, 7.22, 9.83], [5.2, 9.21, 0.17], [1.67, 0.08, 10.13], [8.0, 2.64, 0.81], [6.22, 4.61, 5.53], [9.67, 4.73, 1.8], [2.31, 8.34, 3.52], [1.4, 5.35, 3.74]], "Y": [[7.66, 2.76, 3.02], [9.49, 6.9, 9.1], [4.77, 8.45, 9.07], [4.22, 0.49, 10.76], [7.36, 6.36, 6.19], [4.15, 4.06, 1.58], [9.34, 1.61, 6.25], [8.37, 6.66, 2.67], [0.79, 4.01, 8.46], [9.74, 8.84, 5.44], [1.69, 7.56, 7.06], [10.5, 4.68, 5.18]]}}, "density": {"method": "The volume that VASP's r²SCAN+rVV10 gave after the learned potential's quench.", "known_error": "It was 4% from the measured density (root mean square) in 45 oxide glasses and dense films.", "g_per_cm3": 4.09}, "thermal_conductivity": {"method": "Calculated by the harmonic theory of Allen and Feldman, in r²SCAN+rVV10 without spin, by our plane-wave PAW DFT code. That relaxed the cell's atoms again at its volume, to 0.003 eV/Å, and found its force constants by perturbation theory, at 500 eV and Γ. They were interpolated to 4×4×4 wavevectors, with the long-ranged forces of the Born charges. A mode's diffusivity sums its couplings to the others by the heat flux, and we gave that sum's delta function a Gaussian's standard deviation of 1.3 meV, which is four spacings of the lower half of the modes. The modes have Bose–Einstein statistics, and the structure is frozen at every temperature. Anharmonicity, the long free paths of sound waves, any electrons' heat and a film's interfaces are left out.", "known_error": "It usually reads low, and it failed its check on films. For about 55 bulk oxide glasses at room temperature, it gave a median 0.8 of the measured value, and 0.65 to 1.1 for eight in ten. About a quarter of those were measured as diffusivities, which we multiplied by our own heat capacities. For 19 oxide and nitride films the median was 0.8 too, but that range was 0.5 to 1.6, and it predicted the changes between one laboratory's films no better than assuming none. In–Zn and In–Ga–Zn oxides read 0.45 to 0.75, and no oxide of Hf or Zr could be checked. Other temperatures are nearly unchecked, and the cold values can be much lower still, as Si₃N₄'s was at 100 K.", "at_300_k_w_per_m_k": 0.975, "along_x_y_and_z_at_300_k_w_per_m_k": [1.01, 1.05, 0.866], "by_temperature_w_per_m_k": {"100 K": 0.444, "150 K": 0.644, "200 K": 0.791, "250 K": 0.898, "300 K": 0.975, "400 K": 1.07, "500 K": 1.13, "600 K": 1.16}}, "dielectric_response": {"method": "Perturbation theory in r²SCAN+rVV10 by our DFT code, on a shifted 2×2×2 mesh, with the ions' part from the harmonic modes at Γ. One soft mode can dominate that part in a cell.", "known_error": "These weren't themselves checked against measurements. In 356 oxide cells both constants were a median 2% above those of a method in VASP, whose static constant erred by about 25% against measured oxides. That one was 1.6 to 1.8 times too high for five of nine films with much La or Zr, and only 0.4 to 0.6 of the four highest measured constants, those of Nb₂O₅, SrTa₂O₆, LaLuO₃ and a bismuth borate.", "electronic_dielectric_constant": 3.25, "static_dielectric_constant": 11.8, "mean_born_charges_e": {"Al": 2.69, "La": 3.93, "O": -2.05, "Y": 3.65}}, "run_times": ["r²SCAN+rVV10 relaxation, perturbation theory with a field and Allen–Feldman sums in our DFT code (100 atoms): 461 s on 16 vCPUs (AMD EPYC)."]}